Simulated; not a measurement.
{"formula": "SrCaCuSi3", "space_group": "Fmmm", "property": "relaxed structure and formation energy", "method": {"name": "r²SCAN", "program": "dft", "known_error": "On alloys and other crystals with few anions or none in our tests, it missed measured formation enthalpies by 0.05 eV per atom and volumes by 1.5% on average. Its competing phases and elements may have used any of our builds. Put on one zero, their energies agreed within 0.13 meV per atom in nine of ten, but about one magnetic run in fifty ended in another state."}, "notes": ["A learned potential took the relaxation's first steps, and DFT finished it. No distortion of lower symmetry was looked for, except any that an order of spins or orbitals brings, so the crystal may be unstable against one.", "The hull is built from a list of measured and predicted phases of these elements, in the same method. Most of those were relaxed by a learned potential and then loosely by DFT, which in a few left the potential's cell as it was.", "In our tests the cohesive energies of 22 transition metals missed by 0.4 eV per atom on average, and a compound carries its elements' errors in proportion.", "The states at the Fermi level are averaged over about 0.1 eV.", "A label such as Si1 counts that element's sites, in the structure's order.", "The formation energy is relative to fcc Sr (ferromagnetic in r²SCAN, unlike the real metal; the moments lower that metal by about 8 meV per Sr atom), fcc Ca, fcc Cu and diamond Si."], "values": {"formation_energy_eV_per_atom": -0.545, "energy_above_hull_meV_per_atom": 14, "cohesive_energy_eV_per_atom": 4.17, "band_gap_eV": 0.0, "states_at_fermi_level_per_eV_per_atom": 0.13, "unenhanced_sommerfeld_coefficient_mJ_per_K2_per_mol_of_atoms": 0.31, "density_g_per_cm3": 3.55, "volume_Å3_per_atom": 21.46, "magnetic_order": "none", "dimensions_of_bonding": 3, "is_polar": false, "nearest_neighbours_Å": {"Cu–Si": 2.31, "Ca–Si": 3.21, "Sr–Cu": 3.25}, "neighbours": {"Sr": "4 Cu at 3.25 Å and 8 Si (4 at 3.25 and 4 at 3.26 Å)", "Ca": "10 Si (2 at 3.21, 4 at 3.24 and 4 at 3.26 Å) and 2 Cu at 3.29 Å", "Cu": "3 Si (2 at 2.31 and 1 at 2.37 Å), 4 Sr at 3.25 Å and 2 Ca at 3.29 Å", "Si1": "1 Cu at 2.37 Å, 2 Si at 2.37 Å, 2 Ca at 3.21 Å and 4 Sr at 3.25 Å", "Si2": "1 Cu at 2.31 Å, 2 Si at 2.33 and 2.37 Å, 4 Ca (2 at 3.24 and 2 at 3.26 Å) and 2 Sr at 3.26 Å"}, "lowest_mixture_of_other_formulas": [{"formula": "Ca2CuSi3", "space_group": "Fmmm", "share_of_atoms": 0.5, "formation_energy_eV_per_atom": -0.568, "structure_is_by_analogy": true}, {"formula": "Sr2CuSi3", "space_group": "Fmmm", "share_of_atoms": 0.5, "formation_energy_eV_per_atom": -0.549, "structure_is_from": "OQMD"}], "energy_above_that_mixture_meV_per_atom": 14}, "structure": {"cell": {"a": 8.102, "b": 9.012, "c": 14.104}, "sites": [["Sr", "8f", 0.25, 0.25, 0.25], ["Ca", "8h", 0, 0.2442, 0], ["Cu", "8i", 0, 0, 0.3339], ["Si", "8i", 0, 0, 0.1657], ["Si", "16n", 0.245, 0, 0.4174]], "relaxed_in": "r²SCAN", "before_relaxation": {"source": "a calculated one from the Open Quantum Materials Database", "space_group": "Fmmm", "cell": {"a": 8.153, "b": 8.985, "c": 14.17}, "sites": [["Sr", "8f", 0.25, 0.25, 0.25], ["Ca", "8h", 0, 0.2446, 0], ["Cu", "8i", 0, 0, 0.3344], ["Si", "8i", 0, 0, 0.1657], ["Si", "16n", 0.2467, 0, 0.4176]]}}, "notes_on_the_results": {"notes": ["Another structure of this formula, one from OQMD in space group Fmmm too but with its atoms arranged differently, lies 10 meV per atom below the crystal. That structure has a formation energy of −0.555 eV per atom and 21.4 Å³ per atom, and is listed with 12 atoms in its primitive cell. On its own mesh of k-points, that structure's gap is zero in r²SCAN.", "No moments survive from a start with parallel spins.", "Its electrons could fill whole bands, but these overlap the next by at least 1.04 eV."]}, "run_times": {"relaxation_and_ground_state": ["The learned potential PET-MAD, first guess at the structure, which DFT may not use (12 atoms): 10 s on 4 vCPUs (AMD EPYC).", "r²SCAN single point, 3 runs (12 atoms): from 12 s (147 k-points, light settings) to 22 s (147 k-points, spin-polarised, light settings) on 4 vCPUs (AMD EPYC), summing to 48 s.", "r²SCAN single point (12 atoms, 360 k-points): 13 s on 16 vCPUs (AMD EPYC).", "r²SCAN relaxation (12 atoms, 144 k-points, 5 steps): 13 s on 16 vCPUs (AMD EPYC).", "r²SCAN single point with band energies (12 atoms, 192 k-points, bands at 160 k-points): 39 s on 16 vCPUs (AMD EPYC).", "Together these used 21 vCPU-minutes."]}}